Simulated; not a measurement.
{"formula": "Mo3Sb7", "space_group": "Im-3m", "property": "sound speeds, the Debye temperature, and rough estimates of the thermal conductivity", "method": {"name": "Christoffel's equation for sound, starting from the crystal as relaxed in PBE", "program": "dft", "run_in": "PBE", "by_quantity": ["Debye temperature, longitudinal speed of sound, transverse speed of sound: PBE, from the elastic constants"], "in_general": "The elastic constants, from strained cells in the ground state's own method, give the speeds and the Debye temperature. Cahill's model gives the conductivity of a glass, and Slack's formula a rough one for the crystal, with no scattering calculated and the anharmonicity guessed from Poisson's ratio. In our test on 51 measured crystals, with r²SCAN's elastic constants, Slack's was typically off by a factor of 2.6, either way. The ground state's own program gives the stresses. Our own scripts fit the elastic constants to them, and apply the published formulas."}, "structure": {"cell": {"a": 9.662}, "sites": [["Mo", "12e", 0.3423, 0, 0], ["Sb", "12d", 0.25, 0, 0.5], ["Sb", "16f", 0.161, 0.161, 0.161]], "relaxed_in": "PBE", "starting_structure": "a calculated one from the Alexandria database"}, "values": {"longitudinal_sound_speed_of_a_polycrystal_in_km/s": 4.63, "shear_sound_speed_of_a_polycrystal_in_km/s": 2.52, "Debye_mean_of_the_sound_speeds_in_km/s": 2.81, "highest_sound_speed_in_any_direction_in_km/s": 4.76, "lowest_sound_speed_in_any_direction_in_km/s": 2.29, "acoustic_impedance_of_a_polycrystal_in_MRayl": 38.9, "Debye_temperature_from_the_elastic_constants_in_K": 296, "least_lattice_thermal_conductivity_at_300_K_by_Cahill's_model_in_W/(m_K)": 0.63, "lattice_thermal_conductivity_at_300_K_by_Slack's_formula_in_W/(m_K)": null}, "notes_on_the_results": {"notes": ["Sound, from the elastic constants by the DFT code's PBE: in a polycrystal 4.63 km/s lengthwise and 2.52 in shear, from a bulk modulus of 109 GPa, a shear modulus of 53.5 GPa and a density of 8.39 g/cm³. Its acoustic impedance is 38.9 MRayl.", "The three waves' speeds in km/s are 4.46, 2.70 and 2.70 along a. Over all directions they range from 2.29 to 4.76.", "Debye temperature: 296 K, from a mean speed of 2.81 km/s, which is over the single crystal's directions and weights the slowest waves most.", "Cahill's model gives 0.63 W/(m K) at 300 K for the conductivity that its lattice would have as a glass, which is roughly the least that it could have.", "In PBE it is a metal, whose electrons carry and scatter heat, so Slack's estimate is left out."]}, "run_times": {"this_calculation": ["PBE relaxation in a fixed cell for the elastic constants, 2 runs (20 atoms, 8×8×8 k-mesh, 6 steps): 4.2 min each on 16 vCPUs (Intel Xeon)."]}}